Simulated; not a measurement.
{"formula": "Zn4TeSe3", "space_group": "P-43m", "property": "surface energy and band edges", "of": {"face": "(1 1 0)", "terminations": ["Zn2Se2, with Zn2TeSe at 2.03 Å beneath it as cut", "Zn2TeSe, with Zn2Se2 at 2.03 Å beneath it as cut"]}, "method": {"name": "r²SCAN+rVV10 on a slab, with HSE06 for the band edges that are marked so", "program": "dft", "known_error": "In our tests on ten faces, ionisation energies were on average 0.4 eV off in HSE06 and 0.8 in r²SCAN, and up to 1.1 and 1.7 too low (MgO), and seven faces' affinities 0.3 and 0.4 eV off on average, and up to 0.9 and 1.2; the surface energy is untested."}, "notes": ["The cut breaks 6.4 Zn–Se (2.46 Å) and 2.1 Zn–Te (2.58 Å) bonds per nm², for the two new faces together.", "The slab's two sides differ, so its energy and stress are their means, and any pair of numbers is in the order of the terminations.", "The slab is bare and stoichiometric. A learned potential (PET-OMat) chose its cut and starting positions, from which r²SCAN+rVV10 relaxed it, with its middle held. A reconstruction may have been missed.", "The remaining notes are on the crystal's structure and ground state.", "The gap in r²SCAN+rVV10 is typically 20 to 30% too narrow, by our tests.", "With spin–orbit coupling a gap in r²SCAN+rVV10 is usually too narrow, so it needn't be nearer the real one than the gap without."], "values": {"mean_surface_energy_J_per_m2": 0.49, "ionisation_energy_eV": [5.71, 5.77], "electron_affinity_eV": [4.14, 4.2], "ionisation_energy_hse06_eV": [6.01, 6.09], "electron_affinity_hse06_eV": [3.88, 3.95], "mean_tensile_surface_stress_averaged_over_directions_N_per_m": 0.4, "outer_atoms_move_out_from_slab_middle_A": [{"Zn": -0.46, "Se": 0.12}, {"Te": 0.35, "Se": 0.1, "Zn": -0.54}]}, "structure": {"cell": {"a": 5.754}, "sites": [["Zn", "4e", 0.2591, 0.2591, 0.2591], ["Te", "1a", 0, 0, 0], ["Se", "3c", 0, 0.5, 0.5]], "relaxed_in": "r²SCAN+rVV10", "starting_structure": "an ordered model of a disordered alloy, made by putting other elements into a structure from the Materials Project or the Crystallography Open Database and relaxing it with the learned potential PET-OMat", "slab": {"atoms": 40, "thickness_A": 20.3, "surface_cell": {"a": 5.75, "b": 8.14, "gamma": 90.0}}}, "ground_state": {"method": "r²SCAN+rVV10", "program": "dft", "energy_above_hull_meV_per_atom": 20, "magnetic_order": "none"}, "notes_on_the_results": {"notes": ["The values leave out spin–orbit coupling, which takes the crystal's gap from 1.57 to 1.40 eV, and can move both band edges."]}, "run_times": {"this_property": ["The learned potential PET-OMat, first guess at the structure, which DFT may not use (8 atoms): 8 s on 4 vCPUs (Intel Xeon).", "The learned potential PET-OMat, screening and relaxations of candidate slabs, 4 runs (at most 128 atoms): from 70 s (1 face) to 2.9 min (9 faces) on 16 vCPUs, summing to 7.7 min.", "r²SCAN+rVV10 single point, 20 runs: from 10 s (8 atoms, 171 k-points) to 8.4 min (128 atoms, 21 k-points, cell with vacuum) on 16 vCPUs (AMD EPYC), summing to 49 min.", "r²SCAN+rVV10 single point, 6 runs: from 9 s (8 atoms, 72 k-points) to 1.7 min (8 atoms, 1,176 k-points) on 4 vCPUs (AMD EPYC), summing to 3.4 min.", "r²SCAN+rVV10 relaxation in a fixed cell, 4 runs (cell with vacuum, 4 steps): from 19 s (24 atoms, 9 k-points) to 29 s (24 atoms, 6 k-points) on 16 vCPUs, summing to 92 s.", "r²SCAN+rVV10 single point with band energies, 2 runs (cell with vacuum): 45 s (32 atoms, 16 k-points, bands at 24 k-points) and 61 s (40 atoms, 12 k-points, bands at 22 k-points) on 16 vCPUs (AMD EPYC).", "r²SCAN+rVV10 single point with band energies (8 atoms, 54 k-points, bands at 1 k-point): 8 s on 4 vCPUs (AMD EPYC).", "HSE06 single point (8 atoms, 54 k-points): 13 s on 16 vCPUs (AMD EPYC).", "HSE06 single point, 2 runs (24 atoms, cell with vacuum): 5.7 min (6 k-points) and 7.1 min (9 k-points) on 16 vCPUs (AMD EPYC).", "Together these used 20 vCPU-hours.", "These runs were for 7 cuts of its faces together."]}}